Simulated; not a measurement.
{"material": "amorphous SiO₂/largely crystalline HfO₂ with an oxide layer of 75% Be and 25% Ga", "family": "dipole layers between amorphous silica and largely crystalline hafnia", "design": {"dopant": "Ga", "codopant": "Be", "share": 75}, "added_cations_1e14_per_cm2": {"Be": 5.44, "Ga": 1.81}, "method": "Learned potentials made this structure. NEP89 quenched the two films, and PET-MAD relaxed them, and then, with every mass set to 25 u, melted the middle of the stack at 5000 K, held it at 3200 K for 4.5 ps, cooled it to 1400 K in 9 ps and then to 100 K, and relaxed it. r²SCAN at 500 eV (PAW, Γ point, dipole correction) then relaxed it for up to 12 steps, towards 0.12 eV/Å. Atoms tagged 0 stayed where the potentials put them, and those tagged 2 moved as one body. The undoped stacks' and crystalline oxides' values were calculated beforehand in the DFT code, with the same PAW files. A threshold shift is the vacuum step of a blank, which is the same stack with a layer of HfO₂, less this stack's.", "check_against_measurements": "This method missed its check: for six elements, differences between mean shifts were 0.32 V off, where 0.25 was allowed and predicting no change gives 0.44. That supports a large change's direction, and not its size. The other quantities are unchecked. No measured shift was compared for Be. No measured shift was compared for Ga.", "limits": "There is no silicon channel, gate metal or fixed charge, and the layer was put at the interface by hand. The potentials have no explicit long-range electrostatics. PET-MAD's energies favour large dipoles more than r²SCAN's do, so it probably exaggerates differences between layers. The slab's free faces can set its gap. The melt's height is fixed by an assumed volume for each oxide, which the added thickness mostly repeats.", "note": "This is one small glass. Its step scatters from glass to glass by 0.6 to 1.2 V, depending on the layer, so only the mean of many is a prediction. A state's shares are as the DFT code divides it among the atoms, and another division would give other shares.", "zero_of_the_shifts": "The blank only adds HfO₂ to HfO₂, which should shift nothing, yet its vacuum step lies 0.26 ± 0.05 V from that of the stack with no layer, for an unknown cause. So the zero of these shifts is unsure by about that much, and those from the blank were mostly more negative than the measured ones.", "threshold_shift_of_all_cells_V": {"mean": 0.144, "standard_error": 0.078, "cells": 127, "mean_from_the_stack_with_no_layer": 0.412}, "r2SCAN": {"vacuum_step_hafnia_less_silica_eV": -0.307, "slab_gap_eV": 3.855, "highest_filled_state_shares": {"Si": 0.0, "O": 0.94, "Hf": 0.05, "Be": 0.0, "Ga": 0.0}, "lowest_empty_state_shares": {"Si": 0.01, "O": 0.53, "Hf": 0.25, "Be": 0.02, "Ga": 0.18}, "threshold_shift_V": -1.298, "largest_force_left_eV_per_angstrom": 0.099, "dopants": {"Be": {"effective_coordination_number": 3.48, "oxygen_bond_angstrom": 1.612, "share_of_its_oxygens_on_Si": 0.3, "share_of_its_oxygens_on_Hf": 0.8}, "Ga": {"effective_coordination_number": 3.71, "oxygen_bond_angstrom": 1.858, "share_of_its_oxygens_on_Si": 0.0, "share_of_its_oxygens_on_Hf": 0.83}}, "Si_O_Si_bridges": 42, "oxygens_on_one_Si": 12, "O_O_bonds": 0}, "structure_from_the_learned_potentials": {"cell_angstrom": [10.5, 10.5, 28.0], "elements": "Si Si O O Si O O Si O Si Si Si O O O O Si Si O O O O Si O O O O O Si O Si O O O O O Si O Si O Si O O O O O O O O O Si O Si Si Si Si O Si O O O O O Si Si O O O O O O Si O Hf O Hf O O O O O O O O O Hf O Hf Hf O O O O O O Hf Hf O Hf Hf O O O O O O Hf Hf O Hf Hf Hf O O Hf O Hf O O Hf O Hf O O Hf Hf O Hf O O O O O O Hf O O O O Hf O Hf O O O O O O Be O O Ga Be Be Be Be O O O Be Ga", "tags": "01100001000110100010110101011010010101101011100000010111000111101101010122212111112121121221121211112112222111212221222222221211222111221122111111111111111111111", "positions_angstrom": [[4.136, 7.156, 6.372], [0.218, 8.935, 13.527], [7.541, 1.883, 10.628], [8.192, 3.64, 8.69], [0.783, 10.255, 6.024], [3.46, 0.611, 9.056], [5.888, 6.121, 8.59], [4.989, 7.815, 12.08], [10.328, 5.417, 7.969], [1.398, 2.364, 6.517], [1.23, 7.497, 5.943], [3.676, 10.32, 12.916], [8.845, 9.908, 10.946], [1.045, 3.868, 6.093], [1.228, 1.763, 10.206], [9.166, 0.664, 8.889], [3.33, 0.616, 7.448], [4.938, 7.411, 8.987], [3.739, 8.746, 12.565], [4.761, 0.127, 6.909], [6.492, 9.36, 14.785], [7.808, 5.94, 13.79], [5.347, 4.935, 7.568], [2.82, 0.476, 11.723], [4.253, 4.158, 8.478], [6.349, 8.717, 12.246], [7.31, 9.97, 7.125], [3.448, 5.054, 10.774], [10.144, 9.011, 10.531], [4.71, 5.647, 6.253], [7.528, 3.489, 10.231], [0.608, 2.029, 7.898], [0.932, 1.259, 5.388], [0.681, 9.935, 9.601], [3.703, 7.352, 7.931], [4.907, 6.536, 13.051], [5.804, 9.42, 7.193], [3.8, 2.577, 10.621], [8.064, 4.459, 13.034], [8.168, 1.87, 6.743], [0.282, 0.923, 9.075], [9.794, 10.191, 6.62], [7.768, 0.502, 12.958], [8.916, 1.385, 15.827], [5.985, 3.963, 10.33], [0.265, 6.257, 5.5], [1.03, 7.616, 7.572], [5.348, 8.243, 6.125], [2.071, 10.156, 7.042], [5.714, 8.797, 8.697], [7.937, 3.423, 7.117], [9.789, 1.792, 11.885], [8.584, 0.428, 7.367], [2.866, 1.328, 10.384], [4.389, 3.97, 10.079], [1.874, 5.387, 11.119], [6.418, 3.913, 6.94], [10.377, 4.962, 6.406], [2.784, 7.264, 5.515], [4.675, 7.426, 10.555], [1.294, 6.278, 9.88], [8.313, 4.36, 11.381], [6.575, 3.838, 13.324], [0.256, 6.779, 8.737], [6.496, 9.986, 13.296], [9.339, 8.324, 14.085], [2.973, 2.084, 6.819], [9.731, 7.77, 9.542], [0.846, 8.879, 5.173], [0.994, 4.065, 11.364], [8.918, 4.305, 6.162], [8.47, 0.883, 11.507], [3.528, 0.274, 22.763], [10.147, 7.271, 21.3], [6.014, 2.022, 21.0], [8.892, 5.601, 18.336], [6.011, 5.521, 21.007], [4.587, 0.227, 19.178], [1.032, 2.455, 14.927], [7.161, 6.634, 18.453], [1.933, 7.588, 18.756], [1.963, 0.261, 19.217], [0.762, 9.02, 21.007], [6.141, 7.011, 15.678], [0.76, 5.522, 21.013], [8.161, 7.482, 15.359], [4.481, 7.485, 19.276], [2.234, 2.022, 22.392], [5.808, 5.277, 14.429], [8.776, 3.77, 22.768], [8.737, 2.027, 20.804], [0.358, 8.598, 11.913], [7.987, 3.806, 18.28], [3.49, 2.029, 20.808], [9.207, 3.647, 13.809], [10.147, 3.772, 21.297], [3.115, 2.107, 18.8], [8.341, 8.929, 17.076], [1.009, 4.048, 16.321], [6.322, 2.966, 17.766], [6.012, 9.021, 21.004], [1.403, 5.601, 15.33], [0.443, 4.983, 18.024], [3.488, 9.02, 20.811], [3.525, 3.771, 22.766], [8.734, 5.521, 20.811], [2.233, 5.52, 22.396], [3.132, 9.155, 18.668], [1.464, 8.341, 14.396], [5.452, 6.989, 17.679], [2.233, 9.02, 22.395], [2.538, 1.272, 15.952], [8.776, 0.274, 22.758], [8.774, 7.272, 22.77], [7.482, 9.02, 22.392], [9.83, 7.256, 19.199], [10.15, 0.272, 21.291], [6.335, 3.77, 22.818], [3.485, 5.521, 20.81], [7.484, 2.022, 22.388], [3.524, 7.271, 22.765], [4.9, 0.272, 21.293], [6.337, 0.274, 22.818], [1.085, 3.77, 22.824], [2.42, 5.669, 18.925], [7.482, 5.52, 22.395], [3.851, 5.656, 17.491], [9.833, 1.758, 14.173], [1.087, 0.273, 22.818], [1.084, 7.274, 22.827], [6.334, 7.272, 22.82], [9.764, 0.064, 18.583], [2.317, 9.869, 16.699], [2.883, 3.418, 16.616], [4.896, 3.771, 21.292], [8.736, 9.018, 20.81], [4.252, 1.355, 17.018], [5.18, 0.414, 13.014], [0.762, 2.023, 21.004], [4.897, 7.269, 21.294], [6.745, 0.947, 17.667], [2.72, 6.611, 14.204], [8.991, 6.116, 16.424], [4.903, 3.346, 19.056], [1.956, 6.263, 12.453], [3.878, 5.054, 14.844], [2.976, 0.063, 14.347], [2.189, 3.723, 19.338], [5.256, 8.599, 15.582], [5.106, 9.038, 17.207], [5.696, 4.162, 16.28], [8.369, 0.301, 17.112], [2.59, 9.132, 15.289], [0.419, 2.729, 11.28], [4.028, 4.5, 16.343], [5.294, 0.175, 17.739], [3.793, 8.102, 15.216], [0.183, 0.019, 13.755], [1.236, 1.791, 17.469], [0.75, 0.6, 18.325], [9.082, 8.814, 18.817]]}, "structure_after_r2SCAN": {"cell_angstrom": [10.5, 10.5, 28.0], "elements": "Si Si O O Si O O Si O Si Si Si O O O O Si Si O O O O Si O O O O O Si O Si O O O O O Si O Si O Si O O O O O O O O O Si O Si Si Si Si O Si O O O O O Si Si O O O O O O Si O Hf O Hf O O O O O O O O O Hf O Hf Hf O O O O O O Hf Hf O Hf Hf O O O O O O Hf Hf O Hf Hf Hf O O Hf O Hf O O Hf O Hf O O Hf Hf O Hf O O O O O O Hf O O O O Hf O Hf O O O O O O Be O O Ga Be Be Be Be O O O Be Ga", "tags": "01100001000110100010110101011010010101101011100000010111000111101101010122212111112121121221121211112112222111212221222222221211222111221122111111111111111111111", "positions_angstrom": [[4.136, 7.156, 6.372], [0.175, 8.872, 13.485], [7.507, 1.861, 10.602], [8.192, 3.64, 8.69], [0.783, 10.255, 6.024], [3.46, 0.611, 9.056], [5.888, 6.121, 8.59], [4.98, 7.779, 12.068], [10.328, 5.417, 7.969], [1.398, 2.364, 6.517], [1.23, 7.497, 5.943], [3.666, 10.286, 12.887], [8.82, 9.882, 10.92], [1.045, 3.868, 6.093], [1.237, 1.754, 10.192], [9.166, 0.664, 8.889], [3.33, 0.616, 7.448], [4.938, 7.411, 8.987], [3.726, 8.721, 12.511], [4.761, 0.127, 6.909], [6.446, 9.32, 14.749], [7.786, 5.878, 13.764], [5.347, 4.935, 7.568], [2.805, 0.473, 11.716], [4.253, 4.158, 8.478], [6.337, 8.695, 12.204], [7.31, 9.97, 7.125], [3.43, 5.036, 10.758], [10.119, 8.987, 10.509], [4.71, 5.647, 6.253], [7.521, 3.472, 10.227], [0.608, 2.029, 7.898], [0.932, 1.259, 5.388], [0.665, 9.921, 9.596], [3.703, 7.352, 7.931], [4.917, 6.495, 13.017], [5.804, 9.42, 7.193], [3.813, 2.565, 10.623], [8.049, 4.408, 13.024], [8.168, 1.87, 6.743], [0.283, 0.913, 9.074], [9.794, 10.191, 6.62], [7.748, 0.472, 12.931], [8.916, 1.272, 15.804], [5.984, 3.964, 10.317], [0.265, 6.257, 5.5], [1.03, 7.616, 7.572], [5.348, 8.243, 6.125], [2.071, 10.156, 7.042], [5.714, 8.797, 8.697], [7.937, 3.423, 7.117], [9.764, 1.77, 11.822], [8.584, 0.428, 7.367], [2.868, 1.326, 10.384], [4.388, 3.964, 10.08], [1.855, 5.371, 11.099], [6.418, 3.913, 6.94], [10.377, 4.962, 6.406], [2.784, 7.264, 5.515], [4.663, 7.394, 10.542], [1.295, 6.288, 9.871], [8.315, 4.329, 11.371], [6.563, 3.774, 13.286], [0.256, 6.779, 8.737], [6.474, 9.95, 13.267], [9.297, 8.267, 14.045], [2.973, 2.084, 6.819], [9.701, 7.76, 9.503], [0.846, 8.879, 5.173], [0.968, 4.052, 11.308], [8.918, 4.305, 6.162], [8.442, 0.859, 11.476], [3.444, 0.147, 22.703], [10.064, 7.144, 21.239], [5.93, 1.895, 20.939], [8.811, 5.48, 18.279], [5.927, 5.394, 20.946], [4.522, 0.104, 19.109], [0.985, 2.354, 14.85], [7.069, 6.489, 18.391], [1.85, 7.479, 18.686], [1.884, 0.144, 19.164], [0.678, 8.893, 20.947], [6.111, 6.942, 15.625], [0.676, 5.395, 20.952], [8.127, 7.416, 15.339], [4.406, 7.363, 19.206], [2.151, 1.896, 22.331], [5.77, 5.204, 14.4], [8.692, 3.644, 22.708], [8.653, 1.9, 20.744], [0.322, 8.524, 11.874], [7.896, 3.681, 18.183], [3.406, 1.902, 20.747], [9.181, 3.583, 13.806], [10.063, 3.645, 21.236], [3.044, 1.995, 18.757], [8.306, 8.829, 17.028], [0.919, 3.951, 16.239], [6.225, 2.845, 17.688], [5.928, 8.894, 20.944], [1.331, 5.534, 15.292], [0.364, 4.861, 17.956], [3.404, 8.893, 20.75], [3.442, 3.644, 22.706], [8.65, 5.394, 20.751], [2.15, 5.393, 22.336], [3.048, 9.041, 18.614], [1.427, 8.299, 14.353], [5.374, 6.873, 17.616], [2.149, 8.893, 22.334], [2.488, 1.207, 15.905], [8.692, 0.147, 22.698], [8.691, 7.144, 22.709], [7.398, 8.893, 22.332], [9.743, 7.127, 19.136], [10.066, 0.145, 21.231], [6.251, 3.643, 22.757], [3.401, 5.394, 20.749], [7.4, 1.896, 22.328], [3.441, 7.144, 22.704], [4.816, 0.145, 21.233], [6.253, 0.146, 22.757], [1.001, 3.643, 22.763], [2.335, 5.555, 18.874], [7.398, 5.393, 22.334], [3.764, 5.544, 17.427], [9.776, 1.671, 14.138], [1.003, 0.146, 22.757], [1.001, 7.147, 22.767], [6.25, 7.145, 22.76], [9.704, -0.039, 18.55], [2.284, 9.79, 16.645], [2.798, 3.339, 16.503], [4.813, 3.644, 21.232], [8.652, 8.891, 20.749], [4.211, 1.291, 16.972], [5.167, 0.388, 12.969], [0.678, 1.896, 20.944], [4.813, 7.142, 21.233], [6.683, 0.835, 17.588], [2.656, 6.545, 14.206], [8.923, 6.017, 16.373], [4.84, 3.238, 19.001], [1.933, 6.223, 12.44], [3.833, 4.988, 14.775], [2.959, 0.001, 14.309], [2.114, 3.606, 19.272], [5.224, 8.524, 15.554], [5.076, 8.941, 17.153], [5.625, 4.08, 16.219], [8.328, 0.209, 17.095], [2.567, 9.066, 15.249], [0.4, 2.711, 11.261], [3.951, 4.416, 16.27], [5.235, 0.06, 17.678], [3.763, 8.029, 15.171], [0.139, -0.038, 13.661], [1.183, 1.682, 17.408], [0.685, 0.503, 18.275], [9.025, 8.703, 18.775]]}, "run_times": ["melt and quench of 2 cells with the learned potential PET-MAD, 64 runs (161 atoms): 1,880 to 5,848 s each on 4 vCPUs (AMD EPYC, Intel Xeon).", "r²SCAN relaxation, 127 runs (161 atoms): 128 to 845 s each on 16 vCPUs (AMD EPYC, Intel Xeon).", "HSE06 single point, 4 runs (161 atoms): 317 to 617 s each on 16 vCPUs (AMD EPYC)."]}